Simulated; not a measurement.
{"material": "amorphous SiO₂/largely crystalline HfO₂ with an oxide layer of 75% Ta and 25% Be", "family": "dipole layers between amorphous silica and largely crystalline hafnia", "design": {"dopant": "Ta", "codopant": "Be", "share": 25}, "added_cations_1e14_per_cm2": {"Be": 1.81, "Ta": 5.44}, "method": "Learned potentials made this structure. NEP89 quenched the two films, and PET-MAD relaxed them, and then, with every mass set to 25 u, melted the middle of the stack at 5000 K, held it at 3200 K for 4.5 ps, cooled it to 1400 K in 9 ps and then to 100 K, and relaxed it. r²SCAN at 500 eV (PAW, Γ point, dipole correction) then relaxed it for up to 12 steps, towards 0.12 eV/Å. Atoms tagged 0 stayed where the potentials put them, and those tagged 2 moved as one body. The undoped stacks' and crystalline oxides' values were calculated beforehand in the DFT code, with the same PAW files. A threshold shift is the vacuum step of a blank, which is the same stack with a layer of HfO₂, less this stack's.", "check_against_measurements": "This method missed its check: for six elements, differences between mean shifts were 0.32 V off, where 0.25 was allowed and predicting no change gives 0.44. That supports a large change's direction, and not its size. The other quantities are unchecked. No measured shift was compared for Be.", "limits": "There is no silicon channel, gate metal or fixed charge, and the layer was put at the interface by hand. The potentials have no explicit long-range electrostatics. PET-MAD's energies favour large dipoles more than r²SCAN's do, so it probably exaggerates differences between layers. The slab's free faces can set its gap. The melt's height is fixed by an assumed volume for each oxide, which the added thickness mostly repeats.", "note": "This is one small glass. Its step scatters from glass to glass by 0.6 to 1.2 V, depending on the layer, so only the mean of many is a prediction. A state's shares are as the DFT code divides it among the atoms, and another division would give other shares.", "zero_of_the_shifts": "The blank only adds HfO₂ to HfO₂, which should shift nothing, yet its vacuum step lies 0.26 ± 0.05 V from that of the stack with no layer, for an unknown cause. So the zero of these shifts is unsure by about that much, and those from the blank were mostly more negative than the measured ones. This layer's mean shift is negative from the blank and positive from the stack with no layer, so the calculation doesn't show which way it moves a threshold.", "threshold_shift_of_all_cells_V": {"mean": -0.051, "standard_error": 0.069, "cells": 128, "mean_from_the_stack_with_no_layer": 0.214}, "r2SCAN": {"vacuum_step_hafnia_less_silica_eV": -1.966, "slab_gap_eV": 4.332, "highest_filled_state_shares": {"O": 0.95, "Si": 0.01, "Hf": 0.02, "Be": 0.01, "Ta": 0.01}, "lowest_empty_state_shares": {"O": 0.37, "Si": 0.0, "Hf": 0.14, "Be": 0.0, "Ta": 0.48}, "threshold_shift_V": 0.042, "largest_force_left_eV_per_angstrom": 0.1, "dopants": {"Be": {"effective_coordination_number": 2.86, "oxygen_bond_angstrom": 1.557, "share_of_its_oxygens_on_Si": 0.17, "share_of_its_oxygens_on_Hf": 0.33}, "Ta": {"effective_coordination_number": 5.17, "oxygen_bond_angstrom": 1.94, "share_of_its_oxygens_on_Si": 0.23, "share_of_its_oxygens_on_Hf": 0.54}}, "Si_O_Si_bridges": 44, "oxygens_on_one_Si": 8, "O_O_bonds": 0}, "structure_from_the_learned_potentials": {"cell_angstrom": [10.5, 10.5, 29.0], "elements": "O O O O O Si O Si O O O O Si O Si O Si O Si O O O O Si O Si Si Si O Si O O O Si O Si Si O Si Si O O Si O O Si O Si O O O O O O O Si Si O O O O Si O O O O O O Si O O Si O O O O Hf O Hf Hf Hf Hf O O O O O O O Hf O O O O O O Hf O Hf Hf O O O O O O Hf O O O O Hf O Hf O O O Hf O Hf O O O O Hf O O O O O Hf Hf Hf O O Hf Hf O O Hf O Hf Hf Hf Be O O Ta O O O Ta O Ta Ta O O Be O O O Ta O Ta O O O O O", "tags": "1110100010101001100111111110100100011111110100100011001110100000010000101121112222212122212111212212111121221121212122222211221222121111121121121111111111111111111111111", "positions_angstrom": [[4.268, 1.928, 10.101], [2.249, 7.783, 9.785], [5.016, 3.616, 12.094], [7.817, 4.798, 7.911], [0.243, 4.302, 11.938], [1.522, 1.25, 6.16], [5.402, 3.393, 7.654], [4.64, 0.647, 6.292], [6.812, 10.317, 12.978], [2.52, 8.545, 5.34], [4.152, 4.489, 9.732], [1.077, 5.396, 6.641], [4.569, 0.497, 9.426], [9.558, 6.74, 7.872], [8.636, 4.002, 6.755], [9.489, 1.257, 9.595], [4.532, 7.192, 12.521], [3.071, 0.876, 6.046], [10.462, 2.067, 8.514], [4.82, 8.758, 12.198], [4.581, 9.459, 15.458], [7.441, 6.523, 9.714], [1.489, 3.895, 15.729], [9.988, 5.615, 11.39], [1.77, 8.985, 12.202], [1.902, 7.644, 11.366], [6.167, 9.528, 11.714], [1.106, 8.886, 6.058], [8.547, 6.071, 12.045], [4.436, 5.568, 5.659], [0.708, 10.421, 5.598], [0.807, 3.035, 9.561], [4.964, 9.688, 5.658], [10.241, 6.297, 6.453], [1.336, 2.779, 5.555], [8.308, 2.845, 13.524], [5.205, 3.14, 13.628], [8.531, 2.42, 11.954], [4.023, 3.323, 10.864], [9.515, 1.247, 11.27], [5.855, 6.366, 11.999], [9.651, 5.175, 9.872], [2.011, 4.146, 6.187], [9.225, 10.361, 12.013], [1.316, 8.785, 7.684], [4.153, 4.334, 8.139], [2.572, 3.327, 11.534], [5.995, 3.208, 6.13], [0.04, 7.7, 5.675], [4.352, 5.691, 7.28], [0.497, 6.847, 11.492], [3.151, 6.698, 11.861], [7.597, 3.036, 6.024], [9.241, 5.176, 5.786], [3.198, 10.126, 9.341], [1.039, 3.116, 11.157], [7.276, 6.808, 11.307], [9.753, 3.099, 7.496], [7.316, 8.417, 11.402], [5.626, 4.54, 5.265], [3.855, 8.33, 7.579], [4.02, 8.399, 5.95], [4.667, 7.1, 5.213], [5.421, 1.825, 5.526], [1.115, 1.322, 7.706], [5.741, 10.347, 10.368], [2.792, 3.655, 7.54], [5.012, 0.698, 7.876], [2.661, 8.774, 8.602], [3.067, 4.83, 5.145], [4.62, 1.604, 13.712], [8.626, 5.834, 8.841], [9.507, 6.031, 16.407], [2.277, 8.145, 20.014], [2.271, 1.956, 23.853], [3.601, 2.847, 17.98], [4.013, 9.231, 19.755], [5.892, 0.202, 20.152], [7.521, 8.354, 23.426], [2.269, 5.768, 22.331], [0.52, 8.355, 23.429], [0.521, 3.104, 23.428], [7.521, 6.881, 22.038], [9.3, 0.185, 19.885], [0.52, 9.606, 21.844], [3.893, 7.897, 18.082], [0.521, 1.632, 22.039], [5.772, 7.209, 23.852], [0.521, 4.355, 21.846], [5.811, 6.659, 18.403], [9.268, 9.648, 23.8], [1.281, 10.213, 18.102], [2.308, 5.457, 20.178], [5.806, 8.17, 19.793], [9.27, 1.956, 23.852], [7.362, 2.558, 18.185], [4.021, 8.354, 23.43], [7.52, 1.631, 22.038], [5.745, 1.387, 18.383], [5.77, 5.767, 22.33], [2.692, 6.193, 16.391], [2.241, 0.233, 20.253], [5.704, 5.447, 20.195], [4.111, 5.277, 18.169], [2.27, 7.207, 23.855], [9.212, 8.132, 19.937], [5.77, 0.518, 22.328], [9.27, 7.207, 23.854], [5.186, 1.474, 16.396], [3.989, 0.224, 18.428], [4.018, 4.354, 21.847], [0.507, 9.211, 19.723], [7.52, 9.605, 21.843], [2.187, 6.658, 18.508], [4.019, 9.604, 21.845], [2.424, 1.143, 16.483], [2.268, 9.649, 23.803], [2.27, 0.519, 22.329], [0.521, 6.882, 22.04], [9.27, 0.519, 22.327], [5.77, 1.958, 23.853], [5.77, 4.399, 23.805], [9.381, 3.13, 16.83], [0.665, 5.115, 18.201], [7.52, 3.103, 23.429], [4.021, 1.632, 22.04], [7.853, 9.298, 15.387], [4.02, 6.88, 22.042], [7.518, 4.354, 21.846], [2.267, 4.398, 23.806], [3.303, 4.248, 16.396], [9.271, 5.768, 22.33], [7.565, 9.322, 19.699], [4.406, 3.943, 14.805], [2.309, 2.839, 20.077], [7.442, 4.001, 19.718], [3.977, 4.063, 19.789], [9.27, 4.397, 23.802], [7.357, 10.484, 17.932], [9.124, 1.523, 18.149], [5.771, 9.649, 23.802], [0.473, 3.896, 19.778], [9.265, 6.583, 18.41], [4.02, 3.103, 23.43], [7.632, 9.234, 16.889], [8.608, 1.48, 14.402], [2.193, 0.174, 14.327], [2.313, 1.379, 18.63], [10.468, 9.724, 14.293], [5.488, 6.858, 16.416], [6.793, 3.251, 13.871], [10.143, 4.389, 15.831], [0.519, 1.693, 11.743], [3.974, 0.684, 15.23], [1.062, 10.216, 15.997], [9.292, 3.967, 14.172], [7.452, 5.426, 18.297], [1.294, 9.821, 13.33], [9.856, 0.292, 16.686], [0.606, 2.203, 18.435], [7.644, 8.003, 17.92], [3.906, 7.662, 15.866], [2.052, 8.647, 16.077], [8.528, 10.207, 13.912], [9.188, 2.92, 19.84], [5.607, 2.88, 19.84], [4.215, 7.081, 14.111], [0.486, 7.709, 18.261], [9.316, 5.429, 20.136]]}, "structure_after_r2SCAN": {"cell_angstrom": [10.5, 10.5, 29.0], "elements": "O O O O O Si O Si O O O O Si O Si O Si O Si O O O O Si O Si Si Si O Si O O O Si O Si Si O Si Si O O Si O O Si O Si O O O O O O O Si Si O O O O Si O O O O O O Si O O Si O O O O Hf O Hf Hf Hf Hf O O O O O O O Hf O O O O O O Hf O Hf Hf O O O O O O Hf O O O O Hf O Hf O O O Hf O Hf O O O O Hf O O O O O Hf Hf Hf O O Hf Hf O O Hf O Hf Hf Hf Be O O Ta O O O Ta O Ta Ta O O Be O O O Ta O Ta O O O O O", "tags": "1110100010101001100111111110100100011111110100100011001110100000010000101121112222212122212111212212111121221121212122222211221222121111121121121111111111111111111111111", "positions_angstrom": [[4.326, 1.854, 10.12], [2.28, 7.662, 9.676], [5.064, 3.554, 12.041], [7.817, 4.798, 7.911], [0.261, 4.225, 11.928], [1.522, 1.25, 6.16], [5.402, 3.393, 7.654], [4.64, 0.647, 6.292], [6.798, 10.301, 12.906], [2.52, 8.545, 5.34], [4.135, 4.439, 9.734], [1.077, 5.396, 6.641], [4.588, 0.435, 9.417], [9.558, 6.74, 7.872], [8.636, 4.002, 6.755], [9.492, 1.2, 9.525], [4.548, 7.028, 12.397], [3.071, 0.876, 6.046], [10.462, 2.067, 8.514], [4.835, 8.614, 12.168], [4.633, 9.192, 15.215], [7.481, 6.574, 9.705], [1.567, 3.575, 15.392], [10.002, 5.524, 11.36], [1.836, 8.898, 12.004], [1.926, 7.518, 11.243], [6.16, 9.432, 11.698], [1.106, 8.886, 6.058], [8.571, 5.97, 12.039], [4.436, 5.568, 5.659], [0.708, 10.421, 5.598], [0.809, 3.007, 9.571], [4.964, 9.688, 5.658], [10.241, 6.297, 6.453], [1.336, 2.779, 5.555], [8.331, 2.618, 13.446], [5.254, 2.954, 13.521], [8.518, 2.283, 11.86], [4.037, 3.254, 10.842], [9.523, 1.147, 11.178], [5.873, 6.229, 11.879], [9.627, 5.105, 9.85], [2.011, 4.146, 6.187], [9.24, 10.225, 11.848], [1.316, 8.785, 7.684], [4.153, 4.334, 8.139], [2.593, 3.219, 11.537], [5.995, 3.208, 6.13], [0.04, 7.7, 5.675], [4.352, 5.691, 7.28], [0.511, 6.758, 11.427], [3.164, 6.566, 11.732], [7.597, 3.036, 6.024], [9.241, 5.176, 5.786], [3.19, 10.101, 9.368], [1.055, 3.034, 11.161], [7.315, 6.725, 11.31], [9.753, 3.099, 7.496], [7.356, 8.322, 11.543], [5.626, 4.54, 5.265], [3.855, 8.33, 7.579], [4.02, 8.399, 5.95], [4.667, 7.1, 5.213], [5.421, 1.825, 5.526], [1.115, 1.322, 7.706], [5.75, 10.198, 10.318], [2.792, 3.655, 7.54], [5.012, 0.698, 7.876], [2.661, 8.774, 8.602], [3.067, 4.83, 5.145], [4.621, 1.44, 13.524], [8.626, 5.834, 8.841], [9.656, 5.758, 16.229], [2.404, 7.751, 19.817], [2.406, 1.501, 23.622], [3.594, 2.57, 17.757], [4.129, 8.869, 19.524], [6.019, -0.22, 19.926], [7.656, 7.899, 23.195], [2.404, 5.313, 22.1], [0.655, 7.9, 23.198], [0.656, 2.648, 23.197], [7.656, 6.426, 21.807], [9.423, -0.215, 19.668], [0.655, 9.15, 21.613], [3.963, 7.612, 17.854], [0.656, 1.177, 21.808], [5.906, 6.754, 23.621], [0.656, 3.9, 21.615], [5.93, 6.272, 18.16], [9.403, 9.193, 23.569], [1.38, 9.856, 17.88], [2.42, 5.039, 19.956], [5.925, 7.765, 19.544], [9.404, 1.501, 23.621], [7.502, 2.178, 17.958], [4.156, 7.899, 23.199], [7.654, 1.176, 21.807], [5.909, 0.975, 18.134], [5.905, 5.312, 22.099], [2.769, 5.92, 16.208], [2.373, -0.191, 20.025], [5.837, 5.015, 19.97], [4.23, 4.973, 17.967], [2.405, 6.752, 23.624], [9.325, 7.737, 19.741], [5.904, 0.063, 22.097], [9.405, 6.752, 23.623], [5.27, 1.175, 16.199], [4.117, -0.095, 18.228], [4.153, 3.898, 21.616], [0.633, 8.822, 19.495], [7.655, 9.15, 21.612], [2.311, 6.295, 18.313], [4.153, 9.149, 21.614], [2.53, 0.823, 16.307], [2.403, 9.194, 23.572], [2.404, 0.064, 22.098], [0.656, 6.427, 21.808], [9.405, 0.064, 22.096], [5.905, 1.503, 23.622], [5.904, 3.944, 23.574], [9.528, 2.832, 16.704], [0.901, 4.678, 17.909], [7.655, 2.648, 23.198], [4.155, 1.176, 21.809], [7.924, 8.972, 15.148], [4.155, 6.425, 21.811], [7.653, 3.9, 21.614], [2.402, 3.943, 23.574], [3.297, 3.968, 16.217], [9.406, 5.313, 22.099], [7.687, 8.922, 19.474], [4.486, 3.731, 14.719], [2.446, 2.415, 19.906], [7.563, 3.599, 19.48], [4.1, 3.68, 19.551], [9.405, 3.942, 23.571], [7.46, 10.091, 17.7], [9.261, 1.163, 17.951], [5.906, 9.194, 23.571], [0.612, 3.507, 19.537], [9.356, 6.244, 18.192], [4.155, 2.648, 23.199], [7.76, 8.866, 16.651], [8.669, 1.238, 14.285], [2.239, -0.009, 14.137], [2.434, 1.019, 18.431], [10.528, 9.518, 14.069], [5.602, 6.614, 16.215], [6.829, 3.019, 13.818], [10.263, 4.095, 15.682], [0.511, 1.598, 11.703], [4.04, 0.431, 15.013], [1.148, 9.92, 15.778], [9.327, 3.731, 14.067], [7.567, 5.054, 18.081], [1.324, 9.694, 13.126], [9.929, -0.053, 16.477], [0.722, 1.833, 18.241], [7.8, 7.64, 17.684], [3.985, 7.405, 15.701], [2.112, 8.349, 15.811], [8.568, 9.983, 13.728], [9.311, 2.529, 19.65], [5.712, 2.468, 19.561], [4.25, 6.784, 13.966], [0.605, 7.324, 18.064], [9.487, 5.021, 19.877]]}, "run_times": ["melt and quench of 2 cells with the learned potential PET-MAD, 64 runs (169 atoms): 2,091 to 5,476 s each on 4 vCPUs (AMD EPYC, Intel Xeon).", "r²SCAN relaxation, 128 runs (169 atoms): 141 to 1,250 s each on 16 vCPUs (AMD EPYC, Intel Xeon).", "HSE06 single point, 4 runs (169 atoms): 439 to 1,078 s each on 16 vCPUs (AMD EPYC, Intel Xeon)."]}